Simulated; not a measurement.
{"formula": "Li2CaThTe4", "space_group": "P2/m", "property": "refractive index and optical absorption", "method": {"name": "r²SCAN+rVV10 by independent particles, moved to HSE06's gap, without excitons, local fields, phonons or spin–orbit coupling", "program": "dft", "known_error": "In our tests on 54 crystals with direct gaps over 1.2 eV, it missed the refractive index measured below the gap by 3% on average, while Abbe numbers were about a quarter too high, and absorption near the edge was often only half the measured."}, "notes": ["If p, d or f levels of Te form a band edge, spin–orbit coupling mixes them, which can brighten a weak or forbidden transition, though not one that parity forbids, and can shrink the spread between polarisations.", "The onsets share the error of HSE06's gap. In our tests on 150 semiconductors to which it gave 1 to 4 eV, HSE06 missed the measured gap by 0.3 eV on average, and was up to about 1 eV too narrow in ionic ones.", "The remaining notes are on the crystal's structure and ground state.", "The gap in r²SCAN+rVV10 is typically 20 to 30% too narrow, by our tests.", "With spin–orbit coupling a gap in r²SCAN+rVV10 is usually too narrow, so it needn't be nearer the real one than the gap without."], "caution": "Some of these results are doubtful; see the notes after them.", "structure": {"cell": {"a": 7.447, "b": 4.463, "c": 7.626, "beta": 109.39}, "sites": [["Li", "1a", 0, 0, 0], ["Li", "1f", 0, 0.5, 0.5], ["Ca", "1e", 0.5, 0.5, 0], ["Th", "1g", 0.5, 0, 0.5], ["Te", "2m", 0.2422, 0, 0.7451], ["Te", "2n", 0.2389, 0.5, 0.2511]], "relaxed_in": "r²SCAN+rVV10", "starting_structure": "a calculated one from the Alexandria database"}, "values": {"refractive_index_at_long_wavelengths": 2.71, "electronic_permittivity": 7.36, "refractive_index_at_589_nm": 3.11, "refractive_index_at_589_nm_by_polarisation": {"at 52° from a": 3.03, "at 32° from c": 3.14, "along b": 3.15}, "birefringence_at_long_wavelengths": 0.099, "birefringence_at_589_nm": 0.119, "abbe_number": null, "onset_of_direct_absorption_at_1_per_μm_eV": 2.38, "onset_above_band_gap_eV": 0.87, "onset_of_direct_absorption_at_10_per_μm_eV": 2.71, "direct_absorption_at_589_nm_per_μm": 0.27, "efficiency_of_an_ideal_solar_cell_0.5_μm_thick_by_direct_absorption_percent": 11.3}, "ground_state": {"method": "r²SCAN+rVV10", "program": "dft", "energy_above_hull_meV_per_atom": 20, "magnetic_order": "none"}, "notes_on_the_results": {"notes": ["Every transition is moved up by 0.21 eV, which makes the least direct gap 1.51 eV, as in HSE06. That is also its band gap.", "The transition across r²SCAN+rVV10's least direct gap, at Γ, is forbidden or nearly so: its Kane energy 2|p|²/m is under 0.01 eV. The first transition at that point whose mean Kane energy is 1 eV or more lies 1.18 eV higher.", "Direct absorption that is under 1 per μm, but can still matter in a thick piece, begins at the least direct gap of 1.51 eV.", "Some polarisation reaches 1 per μm at 2.24 eV, and at 2.60 eV all of them do, a spread of 0.36 eV. The first polarisation lies along b and the last at 31° from c, 90° apart.", "Up to 9 eV, the mean ε₂, smoothed by 0.1 eV, has peaks of 10 at 3.6 eV and 11 at 5.9 eV.", "Light of 589 nm lies above the direct gap, so the index there is the real part of a complex one, which we haven't tested and which can change fast with the wavelength. The mean index rises by 0.5565 from 656 to 486 nm, for an Abbe number of 3.8, which doesn't count, since the crystal absorbs at or near those wavelengths.", "Sunlight (AM1.5G) offers 28.7 mA/cm² above the band gap of 1.51 eV, of which a film 500 nm thick on a mirror, with no reflection at its front, absorbs 10.4. With only the radiative loss of a perfect absorber with that gap, a film's efficiency would be 11.3%.", "Spin–orbit coupling, which is left out, narrows the least direct gap by 0.21 eV, and may move the onsets by as much. The absorption at 589 nm could then be much stronger."]}, "run_times": {"this_property": ["HSE06 single point with band energies (8 atoms, 54 k-points, bands at 9 k-points): 23 s on 16 vCPUs (Intel Xeon).", "r²SCAN+rVV10 single point with independent-particle optics (8 atoms, 80 k-points, 106 bands, k·p interpolation between the k-points): 1.7 min on 4 vCPUs (Intel Xeon).", "r²SCAN+rVV10 single point with independent-particle optics (8 atoms, 80 k-points, 1 k-point for the optics, 31 empty bands): 43 s on 4 vCPUs (Intel Xeon).", "Together these used 16 vCPU-minutes."]}}